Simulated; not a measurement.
{"formula": "InAl3P4", "space_group": "P-43m", "property": "a dopant's or impurity's charge states, levels and formation energy", "of": {"defect": "interstitial B"}, "series": ["Guests between the atoms in InAl3P4 (P-43m)", "B between the atoms in different crystals"], "results": {"r²SCAN": {"method": {"name": "r²SCAN supercell at one k-point, searched from several starting structures in PBEsol, corrected for its size, and set against HSE06's band edges, with the energies of the states that are stable or nearly so from a larger supercell of 96 atoms", "program": "VASP 6.6.1 for the supercells and the alignment of the band edges, and our DFT code for the host's permittivities, gap in HSE06 and competing phases, with our own scripts for the search, the relaxations and the size correction", "known_error": "As it's run here, against 10 measured levels of interstitials (all in Si or Ge), this method was 0.08 eV off on average, or 7% of the gap (18% at worst), where guessing mid-gap is 27% off. Any that it didn't find in the gap (2) count as at its edge. That passed our mark. The tests of the method as it's run here weren't blind: the calculation, and our rules for which values count, were refined after results on those cases had been seen, though nothing was fitted to them. Formation energies were checked only for 8 interstitial 3d metals in Si, and were 0.43 eV (16%) from measured ones on average, and mostly too low.", "formation_energies": "They are VASP's, all raised by 0.03 eV, which is our DFT code's difference from it on single points at a charge of +1, each with its own elements. That is because VASP's PAW files here are lighter."}, "values": {"host_band_gap_in_HSE06_eV": 2.4, "stable_charges": [3, 2, 1, 0, -1], "transition_levels": [{"charges": "+3/+2", "above_valence_band_eV": 0.41, "below_conduction_band_eV": 1.99}, {"charges": "+2/+1", "above_valence_band_eV": 0.52, "below_conduction_band_eV": 1.89}, {"charges": "+1/0", "above_valence_band_eV": 1.71, "below_conduction_band_eV": 0.7}, {"charges": "0/-1", "above_valence_band_eV": 2.02, "below_conduction_band_eV": 0.38}], "formation_energy_with_fermi_level_at_valence_band_top_eV": {"+3": 1.58, "+2": 1.99, "+1": 2.5, "0": 4.21, "-1": 6.23, "-2": 9.1, "-3": 11.61}, "formation_energy_with_fermi_level_in_mid_gap_eV": 3.7, "growth_for_these_energies": {"favours_the_defect": "most", "chemical_potentials_from_elements_at_0_K_eV": {"B": -0.25}, "in_equilibrium_with": ["the phases into which the crystal would decompose, in its place", "elemental In", "solid B₆P from the Materials Project", "solid InP from the Materials Project"]}, "unpaired_electrons": {"+3": 0, "+2": 1, "+1": 0, "0": 1, "-1": 0}}, "bader_charges": {"method": "Bader's partition of r²SCAN's density in our DFT code, on VASP's structures and spins, in units of e. They are usually much smaller than formal charges.", "by_the_cell's_charge": {"+3": {"guest": 0.47, "nearest_neighbours": [{"element": "P", "count": 4, "mean_charge": -1.71, "in_the_perfect_crystal": -1.89}]}, "+2": {"guest": 0.19, "nearest_neighbours": [{"element": "P", "count": 3, "mean_charge": -1.67, "in_the_perfect_crystal": -1.89}]}, "+1": {"guest": -0.27, "nearest_neighbours": [{"element": "Al", "count": 1, "mean_charge": 2.16, "in_the_perfect_crystal": 2.2}, {"element": "P", "count": 2, "mean_charge": -1.4, "in_the_perfect_crystal": -1.89}]}, "0": {"guest": -0.27, "nearest_neighbours": [{"element": "Al", "count": 1, "mean_charge": 2.13, "in_the_perfect_crystal": 2.2}, {"element": "P", "count": 2, "mean_charge": -1.61, "in_the_perfect_crystal": -1.89}]}, "−1": {"guest": -0.53, "nearest_neighbours": [{"element": "Al", "count": 1, "mean_charge": 2.1, "in_the_perfect_crystal": 2.2}, {"element": "P", "count": 2, "mean_charge": -1.6, "in_the_perfect_crystal": -1.89}]}}}, "second_code": {"method": "Our DFT code repeated the stable states in r²SCAN as single points on VASP's structures and spins, with its own PAW files and its own energies of the elements. It then searched each for a lower electronic state, with the spin free and the atoms held. The structures, the band edges, any change in a larger supercell and any hydrogen-like estimate are taken from the first calculation, so those aren't checked.", "levels_above_valence_band": {"(+3/+2)": {"VASP_eV": 0.41, "dft_eV": 0.43, "difference_as_percent_of_the_gap": 0.7}, "(+2/+1)": {"VASP_eV": 0.52, "dft_eV": 0.54, "difference_as_percent_of_the_gap": 1.0}, "(+1/0)": {"VASP_eV": 1.71, "dft_eV": 1.7, "difference_as_percent_of_the_gap": -0.2}, "(0/−1)": {"VASP_eV": 2.02, "dft_eV": 2.0, "difference_as_percent_of_the_gap": -0.9}}, "formation_energy_from_the_elements_in_mid_gap": {"VASP_eV": 3.42, "dft_eV": 3.45, "difference_as_percent": 0.8}, "search_by_charge": {"+3": "It found no state more than 0.05 eV lower.", "+2": "It found no state more than 0.05 eV lower.", "+1": "It found no state more than 0.05 eV lower.", "0": "It found no state more than 0.05 eV lower.", "−1": "It found no state more than 0.05 eV lower."}}, "g0w0": {"method": "Our DFT code ran G₀W₀ from r²SCAN, without spin–orbit coupling, on the host's own cell, with a k-mesh of 3×3×3, and on the defect's closed shells, with the supercell's 48 sites and one k-point. A closed shell's quasiparticle gives the level with the atoms held, and our own code corrects that for the cell's size, taking its charge as a point. VASP's energy of the relaxation that follows is added where an electron leaves, and subtracted where one arrives. A level that takes several electrons at once is the mean of its steps. These levels weren't converged in the cell's size or checked against measurements, and a d or f level can depend strongly on the functional from which G₀W₀ starts.", "host's_gap_eV": 2.68, "levels": {"(+3/+2)": {"r²SCAN's_level_as_percent_of_HSE06's_gap": 17, "G₀W₀'s_level_above_its_valence_band_eV": 0.51, "as_percent_of_its_gap": 19, "steps": [{"from_charge": 3, "to_charge": 2, "G₀W₀'s_level_with_the_atoms_held_eV": 0.78, "r²SCAN's_relaxation_energy_eV": 0.23, "change_in_a_larger_supercell_eV": -0.04}]}, "(+2/+1)": {"r²SCAN's_level_as_percent_of_HSE06's_gap": 21, "G₀W₀'s_level_above_its_valence_band_eV": 0.49, "as_percent_of_its_gap": 18, "steps": [{"from_charge": 1, "to_charge": 2, "G₀W₀'s_level_with_the_atoms_held_eV": -0.08, "r²SCAN's_relaxation_energy_eV": 0.58, "change_in_a_larger_supercell_eV": -0.01}]}, "(+1/0)": {"r²SCAN's_level_as_percent_of_HSE06's_gap": 71, "G₀W₀'s_level_above_its_valence_band_eV": 1.94, "as_percent_of_its_gap": 72, "steps": [{"from_charge": 1, "to_charge": 0, "G₀W₀'s_level_with_the_atoms_held_eV": 2.03, "r²SCAN's_relaxation_energy_eV": 0.17, "further_fall_to_the_orientation_as_found_eV": 0.1, "note": "That relaxation is to the final state as relaxed again from its copy nearest the initial structure. The further fall is probably an artefact of this supercell and its k-point. It enters the level as a relaxation does, since the larger supercell's change counts from the orientation as found.", "change_in_a_larger_supercell_eV": 0.17}]}, "(0/−1)": {"r²SCAN's_level_as_percent_of_HSE06's_gap": 84, "G₀W₀'s_level_above_its_valence_band_eV": 2.08, "as_percent_of_its_gap": 77, "steps": [{"from_charge": -1, "to_charge": 0, "G₀W₀'s_level_with_the_atoms_held_eV": 1.23, "r²SCAN's_relaxation_energy_eV": 0.85}]}}}}, "HSE06": {"method": {"name": "HSE06 supercell at one k-point, with the atoms relaxed from where r²SCAN left them after a search in PBEsol, and corrected for its size, with r²SCAN's changes of energy in a larger supercell of 96 atoms", "program": "Our DFT code, after the semilocal runs in VASP 6.6.1, with our own scripts for the search, the relaxations and the size correction", "known_error": "As it's run here, against 9 measured levels of interstitials (all in Si or Ge), this method was 0.13 eV off on average, or 12% of the gap (28% at worst), where guessing mid-gap is 26% off. Any that it didn't find in the gap (2) count as at its edge. That missed our pass mark, since it lacked over a fifth of the levels. It gave no value for 1 more. The tests of the method as it's run here weren't blind: the calculation, and our rules for which values count, were refined after results on those cases had been seen, though nothing was fitted to them."}, "values": {"host_band_gap_eV": 2.4, "stable_charges": [3, 1, 0, -1], "further_charges_may_be_stable": true, "transition_levels": [{"charges": "+3/+1", "above_valence_band_eV": 0.45, "below_conduction_band_eV": 1.95}, {"charges": "+1/0", "above_valence_band_eV": 1.72, "below_conduction_band_eV": 0.68}, {"charges": "0/-1", "above_valence_band_eV": 1.89, "below_conduction_band_eV": 0.51}]}}, "DD-RSH-CAM": {"method": {"name": "DD-RSH-CAM supercell at one k-point, with the atoms relaxed from where r²SCAN left them after a search in PBEsol, and corrected for its size, with r²SCAN's changes of energy in a larger supercell of 96 atoms", "program": "Our DFT code, after the semilocal runs in VASP 6.6.1, with our own scripts for the search, the relaxations and the size correction", "known_error": "As it's run here, against 9 measured levels of interstitials (all in Si or Ge), this method was 0.23 eV off on average, or 20% of the gap (54% at worst), and mostly too high, where guessing mid-gap is 26% off. Any that it didn't find in the gap (2) count as at its edge. That missed our pass mark, since it lacked over a fifth of the levels. It gave no value for 1 more. The tests of the method as it's run here weren't blind: the calculation, and our rules for which values count, were refined after results on those cases had been seen, though nothing was fitted to them."}, "values": {"host_band_gap_eV": 2.55, "stable_charges": [3, 1, 0, -1], "further_charges_may_be_stable": true, "transition_levels": [{"charges": "+3/+1", "above_valence_band_eV": 0.55, "below_conduction_band_eV": 2.0}, {"charges": "+1/0", "above_valence_band_eV": 1.82, "below_conduction_band_eV": 0.73}, {"charges": "0/-1", "above_valence_band_eV": 2.0, "below_conduction_band_eV": 0.55}]}}}, "formation_energy_from_the_elements_in_mid_gap": {"about": "The guest comes from its element at 0 K, and any atom that it replaces returns to its own, so no compound limits their chemical potentials. The Fermi level is in the middle of HSE06's gap, and each method has its own lowest charge there. The elements have r²SCAN's structures and magnetic orders in each method, but for weak moments and moves worth under 0.05 eV, and any change that r²SCAN found in a larger supercell is added in each. Unless it's noted otherwise, the r²SCAN and rev-vdW-DF2 values are VASP's, shifted by our DFT code's difference from it on single points in r²SCAN. The HSE06 value comes from the same code and supercells as its levels, with no dispersion forces. The rev-vdW-DF2 value comes from single points in VASP on r²SCAN's structures and spins, at each charge within 0.5 eV of the lowest in r²SCAN. HSE06's and rev-vdW-DF2's formation energies haven't been checked against measurements.", "r²SCAN": {"program": "VASP, shifted towards our DFT code", "charge": 1, "energy_eV": 3.45}, "HSE06": {"program": "our DFT code", "charge": 1, "energy_eV": 3.5, "by_charge_with_fermi_level_at_valence_band_top_eV": {"+3": 1.4, "+1": 2.29, "0": 4.02, "−1": 5.91}}, "rev-vdW-DF2": {"program": "VASP, shifted towards our DFT code", "charge": 1, "energy_eV": 3.39}, "agreement": {"on_the_sign": "they agree", "spread_eV": 0.11, "spread_as_percent_of_the_mean_size": 3}}, "explaining_quantities": {"about": "These are for the first supercell, and the charges that came out stable, except those whose energy is only an estimate. Each functional relaxes from the last one's structure, and stops once it's predicted to gain under 8 meV more (16 in r²SCAN, after its first step), so distances may be a few hundredths of an Å off its own minimum, or still the last one's. One k-point can split bonds that should be equal, by as much as 6% for a soft centre in a narrow gap, and so a splitting of that size doesn't show a real distortion. A guest's move off its site may be false too. Orbitals are Kohn–Sham ones at the supercell's one k-point, which misses the band edges, and count from that functional's own valence-band top with no correction for the cell's charge, so they aren't transition levels. The nearest atoms needn't all be bonded.", "host_band_edges_on_r²SCAN's_structure_with_the_mean_potentials_aligned": {"r²SCAN": {"valence_band_top_eV": 0.0, "conduction_band_bottom_eV": 2.06}, "HSE06": {"valence_band_top_eV": -0.28, "conduction_band_bottom_eV": 2.12}}, "host_static_permittivity_in_r²SCAN_principal_values": [10.2, 10.2, 10.2], "r²SCAN": {"moments_and_shares": "within VASP's atomic spheres", "by_charge": {"+3": {"nearest_atoms_Å": {"P": [2.08, 2.1, 2.11, 2.12]}, "largest_move_of_a_host_atom_Å": 0.21, "the_cell's_moment_μB": 0, "highest_filled_orbital": {"eV": -0.53, "percent_on_the_guest": 0}, "lowest_empty_orbital": {"eV": 1.03, "percent_on_the_guest": 22}}, "+2": {"nearest_atoms_Å": {"P": [1.99, 2.0, 2.01], "Al": [2.49]}, "largest_move_of_a_host_atom_Å": 0.22, "the_cell's_moment_μB": 1, "moment_on_the_guest_μB": 0.3, "highest_filled_orbital": {"eV": 0.54, "percent_on_the_guest": 44}, "lowest_empty_orbital": {"eV": 1.34, "percent_on_the_guest": 21}}, "+1": {"nearest_atoms_Å": {"P": [1.89, 1.89], "Al": [2.01, 3.38]}, "largest_move_of_a_host_atom_Å": 0.95, "the_cell's_moment_μB": 0, "highest_filled_orbital": {"eV": 0.23, "percent_on_the_guest": 27}, "lowest_empty_orbital": {"eV": 1.67, "percent_on_the_guest": 51}}, "0": {"nearest_atoms_Å": {"P": [1.89, 1.9], "Al": [1.98, 3.29]}, "largest_move_of_a_host_atom_Å": 0.87, "the_cell's_moment_μB": 1, "moment_on_the_guest_μB": 0.25, "highest_filled_orbital": {"eV": 1.37, "percent_on_the_guest": 52}, "lowest_empty_orbital": {"eV": 2.22, "percent_on_the_guest": 0}}, "-1": {"nearest_atoms_Å": {"P": [1.94, 1.96], "Al": [2.01], "In": [2.41]}, "largest_move_of_a_host_atom_Å": 1.14, "the_cell's_moment_μB": 0, "highest_filled_orbital": {"eV": 0.8, "percent_on_the_guest": 29}, "lowest_empty_orbital": {"eV": 2.15, "percent_on_the_guest": 2}}}}, "HSE06": {"moments_and_shares": "Hirshfeld's and Voronoi's, in our DFT code", "by_charge": {"+3": {"nearest_atoms_Å": {"P": [2.08, 2.1, 2.11, 2.12]}, "largest_move_of_a_host_atom_Å": 0.22, "the_cell's_moment_μB": 0, "highest_filled_orbital": {"eV": -0.57, "percent_on_the_guest": 0}, "lowest_empty_orbital": {"eV": 1.49, "percent_on_the_guest": 12}}, "+1": {"no_atom_moved_in_this_functional": true, "nearest_atoms_Å": {"P": [1.89, 1.89], "Al": [2.01, 3.38]}, "largest_move_of_a_host_atom_Å": 0.95, "the_cell's_moment_μB": 0, "highest_filled_orbital": {"eV": 0.16, "percent_on_the_guest": 20}, "lowest_empty_orbital": {"eV": 2.11, "percent_on_the_guest": 36}}, "0": {"nearest_atoms_Å": {"P": [1.89, 1.91], "Al": [1.98, 3.3]}, "largest_move_of_a_host_atom_Å": 0.87, "the_cell's_moment_μB": 1, "moment_on_the_guest_μB": 0.36, "highest_filled_orbital": {"eV": 1.47, "percent_on_the_guest": 39}, "lowest_empty_orbital": {"eV": 2.6, "percent_on_the_guest": 1}}, "-1": {"nearest_atoms_Å": {"P": [1.95, 1.96], "Al": [2.01], "In": [2.4]}, "largest_move_of_a_host_atom_Å": 1.16, "the_cell's_moment_μB": 0, "highest_filled_orbital": {"eV": 0.77, "percent_on_the_guest": 26}, "lowest_empty_orbital": {"eV": 2.52, "percent_on_the_guest": 1}}}}, "DD-RSH-CAM": {"moments_and_shares": "Hirshfeld's and Voronoi's, in our DFT code", "by_charge": {"+3": {"nearest_atoms_Å": {"P": [2.08, 2.09, 2.11, 2.12]}, "largest_move_of_a_host_atom_Å": 0.22, "the_cell's_moment_μB": 0, "highest_filled_orbital": {"eV": -0.57, "percent_on_the_guest": 0}, "lowest_empty_orbital": {"eV": 1.65, "percent_on_the_guest": 12}}, "+1": {"no_atom_moved_in_this_functional": true, "nearest_atoms_Å": {"P": [1.89, 1.89], "Al": [2.01, 3.38]}, "largest_move_of_a_host_atom_Å": 0.95, "the_cell's_moment_μB": 0, "highest_filled_orbital": {"eV": 0.16, "percent_on_the_guest": 20}, "lowest_empty_orbital": {"eV": 2.29, "percent_on_the_guest": 35}}, "0": {"nearest_atoms_Å": {"P": [1.89, 1.9], "Al": [1.98, 3.31]}, "largest_move_of_a_host_atom_Å": 0.87, "the_cell's_moment_μB": 1, "moment_on_the_guest_μB": 0.35, "highest_filled_orbital": {"eV": 1.47, "percent_on_the_guest": 38}, "lowest_empty_orbital": {"eV": 2.74, "percent_on_the_guest": 1}}, "-1": {"nearest_atoms_Å": {"P": [1.95, 1.96], "Al": [2.01], "In": [2.41]}, "largest_move_of_a_host_atom_Å": 1.15, "the_cell's_moment_μB": 0, "highest_filled_orbital": {"eV": 0.79, "percent_on_the_guest": 26}, "lowest_empty_orbital": {"eV": 2.68, "percent_on_the_guest": 1}}}}}, "structure": {"host": {"relaxed_in": "r²SCAN", "relaxed_by": "our DFT code", "cell": {"a": 5.579}, "sites": [["In", "1a", 0, 0, 0], ["Al", "3c", 0, 0.5, 0.5], ["P", "4e", 0.261, 0.261, 0.261]], "starting_structure": "an ordered model of a disordered alloy, made by putting other elements into a structure from the Materials Project or the Crystallography Open Database and relaxing it with the learned potential PET-OMat"}, "defect_in_r²SCAN": {"supercell_vectors_Å": [[-5.579, -5.579, 5.579], [-5.579, 5.579, 5.579], [-5.579, 0.0, -11.159]], "the_16_nearest_atoms_from_the_guest_by_charge_Å": {"+3": [["P", 1.2, -1.21, 1.21], ["P", -1.22, -1.21, -1.21], ["P", 1.21, 1.23, -1.22], ["P", -1.24, 1.22, 1.22], ["Al", -0.01, -2.91, 0.0], ["Al", 2.91, 0.01, 0.0], ["Al", 0.0, 0.0, -2.91], ["Al", -0.02, 0.01, 2.92], ["Al", -0.01, 2.93, 0.0], ["Al", -2.94, 0.01, 0.0], ["P", 1.33, 1.36, 4.26], ["P", -1.35, 1.35, -4.26], ["P", 1.34, 4.27, 1.36], ["P", 4.27, 1.36, 1.36], ["P", -1.37, 4.27, -1.36], ["P", 4.28, -1.36, -1.36]], "+2": [["P", -0.69, -0.67, -1.74], ["P", 1.75, -0.66, 0.7], ["P", -0.67, 1.76, 0.69], ["Al", 0.52, -2.38, -0.51], ["Al", -2.42, 0.55, -0.52], ["Al", 0.54, 0.55, 2.43], ["P", 1.94, 1.93, -1.91], ["Al", 0.62, 0.6, -3.36], ["Al", 3.38, 0.6, -0.6], ["Al", 0.61, 3.38, -0.59], ["In", -2.2, -2.19, 2.23], ["P", -0.81, -3.74, 0.83], ["P", -3.75, -0.79, 0.83], ["P", -0.8, -0.8, 3.78], ["P", 1.88, -3.76, -1.87], ["In", -2.29, 3.29, 2.28]], "+1": [["P", 0.64, -1.28, -1.24], ["P", 0.69, 1.25, 1.24], ["Al", -2.01, 0.01, -0.01], ["Al", 1.87, 0.03, -2.81], ["Al", 1.91, -0.05, 2.82], ["Al", 1.89, 2.84, -0.07], ["Al", 1.92, -2.85, 0.01], ["P", -2.82, -1.49, 1.49], ["P", -2.88, 1.5, -1.47], ["P", 3.18, -1.36, 1.32], ["P", 3.19, 1.37, -1.39], ["In", -0.97, 2.67, 2.65], ["In", -1.08, -2.66, -2.64], ["In", -0.96, -2.74, 2.71], ["In", -1.08, 2.76, -2.75], ["P", 0.33, 1.24, -4.16]], "0": [["P", -1.18, 0.66, -1.32], ["P", 1.34, 0.62, 1.21], ["Al", 0.12, -1.98, 0.02], ["Al", -2.73, 1.84, -0.01], ["Al", 0.09, 1.81, 2.81], ["Al", 0.13, 1.83, -2.87], ["Al", 2.94, 1.82, -0.04], ["P", -1.36, -2.95, 1.48], ["P", -1.27, 3.11, 1.35], ["P", 1.59, -2.9, -1.48], ["P", 1.5, 3.11, -1.41], ["In", -2.55, -1.05, -2.68], ["In", -2.56, -1.07, 2.68], ["In", 2.75, -1.06, 2.61], ["In", 2.81, -1.07, -2.75], ["P", -4.08, 0.31, 1.22]], "-1": [["P", 0.86, -0.65, -1.62], ["P", -1.63, -0.63, 0.89], ["Al", -0.38, 1.95, -0.3], ["In", 1.63, 0.61, 1.67], ["Al", 2.45, -1.89, -0.41], ["Al", -0.47, -1.89, 2.51], ["P", 0.93, -3.11, 0.99], ["P", 1.05, 3.05, 1.13], ["Al", -0.44, -1.81, -3.19], ["Al", -3.23, -1.81, -0.38], ["P", -1.89, 2.81, -1.81], ["In", 2.17, 1.03, -3.04], ["In", -3.05, 1.04, 2.24], ["P", 3.81, -0.45, 0.93], ["P", 0.88, -0.45, 3.85], ["P", -1.79, -3.12, -1.75]]}}}, "notes": {"on all the methods": ["Charges from +3 to −3 were calculated, in a supercell of 48 atoms whose images lie 9.7 Å apart. There, at one mean-value k-point, away from Γ, VASP relaxed 252 defect structures with PBEsol, and then, with r²SCAN, the best at each charge that the defect held. A relaxation stops, often at its first step in the second functional, once it is predicted to gain under 4 meV more in the first or 8 meV in the second (16 after its first step), and that gain is counted. One that runs out of steps may have up to 50 meV left. The size correction (after Kumagai and Oba) uses a static permittivity of 10.2. Of the structures in PBEsol, 156 began from random places, at charges of +3, +2, +1, 0, −1, −2 and −3, and two of these came to no usable end. An earlier best structure at each such charge was also relaxed further in PBEsol, towards a tolerance of 0.2 meV. Where PBEsol left other forms near the best there, the lowest few were relaxed in r²SCAN too. Last, six in PBEsol began from the best structure of a nearby charge. That stage, with its finds carried to nearby charges, lowered the first supercell's own state by 0.18 eV at +2, 0.08 eV at 0, 0.16 eV at −1 and 0.29 eV at −3. Since the first supercell's size can decide between close structures, two more of them, at a charge of +3, were relaxed in r²SCAN in a larger one too. No clearly lower state came of that.", "Only its likeliest places and some random ones were calculated, so a lower one may have been missed.", "A guest that takes a host atom's site, and leaves that atom between the others, can count as this defect too, but the search often misses such forms. The values aren't compared with those of the two as separate defects, which may cost less.", "Only the nearest neighbours are listed, so longer bonds may be left out.", "Every value leaves out spin–orbit coupling, which in r²SCAN narrows the host's gap by 0.04 eV (2%).", "The host was relaxed with its symmetry kept. On a coarser k-mesh that both codes took, VASP's gap with the supercell's PAW files differs from our DFT code's in HSE06 by +0.001 eV (+0.1%), and in DD-RSH-CAM by +0.004 eV (+0.1%).", "DD-RSH-CAM's share of exact exchange comes from the electronic permittivity in r²SCAN, and wasn't made self-consistent. Fitted to the screening in the random-phase approximation on r²SCAN's bands, its inverse range is 1.23 Å⁻¹.", "The search can still miss a lower structure. In 91 settled defects of a random sample, twelve further random starting structures at each charge that they held lowered the least energy at some Fermi level by over 0.1 eV in 11, in r²SCAN's first supercell. The median of those falls was 0.4 eV (17% of the gap), and the largest 1.9 eV. Counting unstable charges too, 27 of 424 states fell by over 0.1 eV. This record's search had one more round than was tested there, and how often that still misses a structure wasn't measured.", "At a charge of +2, 0, −1 and −3, the search's last stage replaced its earlier state, for a gain of under 0.5 eV. That earlier state could still be the lower in a larger supercell or a hybrid.", "To scale any error here, 0.1 eV is 4.2% of this crystal's gap in HSE06. The tests and other runs of ours that the methods' notes cite mostly used earlier builds of the programs."], "on r²SCAN": ["Aligned by the mean electrostatic potential, HSE06's valence-band top lies 0.28 eV below r²SCAN's, and its conduction-band bottom 0.06 eV above r²SCAN's, whose gap is 2.06 eV with the supercell's settings. Unless it is said below, a deep level stays put while those edges move, so its depth changes by that edge's shift.", "With r²SCAN, VASP also relaxed the states that are stable or nearly so in a larger supercell, of 96 atoms whose images lie 13.7 Å apart, and corrected them likewise. That changed their energies by +0.02 eV at +3, −0.03 eV at +2, −0.04 eV at +1, +0.13 eV at 0 and +0.13 eV at −1. The results include those changes, while the structures and the relaxation that follows a capture are the first cell's. Any other charge takes the change of the nearest one that was repeated. Counting from the valence-band top, the first cell alone gave (+3/+2) at 0.45 eV; (+2/+1) at 0.53 eV; (+1/0) at 1.54 eV; (0/−1) at 2.02 eV. A still larger cell might move (+1/0) by up to as much again, either way.", "At a charge of +3, it has 4 P at 2.08 to 2.12 Å. At a charge of +2, with one unpaired electron and 64% of the atoms' spin on one B, it has 3 P at 2.00 Å. At a charge of +1, it has 2 P at 1.89 Å and 1 Al at 2.01 Å, and one Al atom has moved 1.0 Å away from it. At a charge of 0, with one unpaired electron and 61% of the atoms' spin on one B, it has 2 P at 1.89 Å and 1 Al at 1.98 Å, and one Al atom has moved 0.9 Å away from it. At a charge of −1, it has 2 P at 1.95 Å and 1 Al at 2.01 Å, and one In atom has moved 1.1 Å towards it.", "At a charge of −3 it or the atoms near it can rearrange, but the best such structure that was found misses being stable by 0.58 eV where it comes nearest: it has 2 P at 1.95 Å and 1 Al at 2.07 Å, and one In atom has moved 1.3 Å towards it.", "These energies put the crystal 12 meV per atom above its competing phases of other formulas, which is within the functional's error, so it is taken as level with them, which narrows the chemical potentials' range or fixes them. From its element at 0 K, whatever else that would form, it costs 0.25 eV less.", "Of that relaxation, 0.06 eV is the correction for the cell's size, mostly for the ions' polarisation beyond it. The motion and its forces are only those within the cell. By the forces that set off that motion, the phonons' mean energy is 51 meV, and so the Huang–Rhys factor is 2.8. That makes the band 0.20 eV wide at half its height in the cold, and 0.23 eV at 300 K. The two states' parabolas cross 4.2 eV up, which is the classical barrier to capture without light. Any error in HSE06's gap passes into these energies. Stiff modes rule the phonons' mean energy, so the Huang–Rhys factor is a lower bound. In our tests of an earlier version of this method in GaN, emission peaks were 0.15 to 0.9 eV too low, or 4 to 26% of its gap.", "The size correction reaches 1.6 eV in the first supercell, so the energy at a charge of +3 is less sure. The charge +2 is stable by only 0.05 eV, which is within this method's error, so it may not be stable at all. HSE06 often makes so wide a gap too narrow, by a few tenths of an eV or, in the widest, by over 2 eV, so levels may lie further from one edge or both than is given, and one just inside the true gap may be missed. The edges' error also passes into the formation energies of charged states, and of those with a shallow or localised carrier.", "The chemical potentials rest on energies at 0 K in r²SCAN, by our DFT code, of the elements, the host and any competing phases, each relaxed within its symmetry and searched for lower magnetic states in small cells. Those phases were picked from lists of known and predicted crystals by earlier calculations and learned potentials' estimates, so one may have been missed. Unmeasured cells that seem to be only the host with a little of the guest weren't counted."], "on HSE06": ["Our DFT code then relaxed the perfect cell and seven of the defect's structures in HSE06, on the same lattice. The perfect cell's atoms moved by up to 0.01 Å, which gained 0.00 eV, and the defect's structures were given the same moves beforehand. The valence-band top and the gap of 2.40 eV are HSE06's by our DFT code for the crystal's own cell, whose atoms were relaxed likewise, but on a k-mesh and with its symmetry kept. That hardly changed the gap.", "At each structure's end our DFT code searched for a lower electronic state, with the net spin free. The atoms were held in that search, so it can miss a state that is lower only once they have moved. For the states that count it found none more than 0.03 eV lower.", "With r²SCAN, VASP also relaxed the states that are stable or nearly so in a larger supercell, of 96 atoms whose images lie 13.7 Å apart, and corrected them likewise. That changed their energies by +0.02 eV at +3, −0.03 eV at +2, −0.04 eV at +1, +0.13 eV at 0 and +0.13 eV at −1. HSE06 wasn't run in that cell, and its energies at those charges are given the same changes. A still larger cell might move a level by up to as much again, either way. Any other charge takes the change of the nearest one that was repeated.", "As the Fermi level rises through the gap, the defect's charge goes from +3 to +1, then 0, then −1. (+3/+1) lies 0.45 eV above the valence-band top and 1.95 eV below the conduction-band bottom.", "At a charge of +3, it has 4 P at 2.08 to 2.12 Å. At a charge of +1, it has 2 P at 1.89 Å and 1 Al at 2.01 Å, and one Al atom has moved 1.0 Å away from it. At a charge of 0, with one unpaired electron and 36% of the atoms' spin on one B, it has 2 P at 1.90 Å and 1 Al at 1.98 Å, and one Al atom has moved 0.9 Å away from it. At a charge of −1, it has 2 P at 1.95 Å and 1 Al at 2.01 Å, and one In atom has moved 1.2 Å towards it.", "At a charge of −3 it can rearrange, but the best such structure that was found misses being stable by 0.55 eV where it comes nearest: it has 2 P at 1.95 Å and 1 Al at 2.07 Å, and one In atom has moved 1.3 Å towards it.", "The defect's own relaxation in HSE06 gained 0.01 eV at +3, 0.01 eV at +2, 0.00 eV at +1, 0.01 eV at 0, 0.02 eV at −1, 0.02 eV at −2 and 0.02 eV at −3.", "Of that relaxation, 0.06 eV is the correction for the cell's size, mostly for the ions' polarisation beyond it. The motion and its forces are only those within the cell. By the forces that set off that motion, the phonons' mean energy is 55 meV, and so the Huang–Rhys factor is 2.7. That makes the band 0.21 eV wide at half its height in the cold, and 0.24 eV at 300 K. The two states' parabolas cross 4.1 eV up, which is the classical barrier to capture without light. Any error in HSE06's gap passes into these energies. Stiff modes rule the phonons' mean energy, so the Huang–Rhys factor is a lower bound. This hybrid's light, as it's calculated here, wasn't checked against measurement.", "The charge 0 is stable by only 0.08 eV, which is within this method's error, so it may not be stable at all. HSE06 often makes so wide a gap too narrow, by a few tenths of an eV or, in the widest, by over 2 eV, so levels may lie further from one edge or both than is given, and one just inside the true gap may be missed."], "on DD-RSH-CAM": ["Our DFT code then relaxed the perfect cell and seven of the defect's structures in DD-RSH-CAM, on the same lattice. The perfect cell's atoms hardly moved. The valence-band top and the gap of 2.55 eV are DD-RSH-CAM's by our DFT code for the crystal's own cell, whose atoms were relaxed likewise, but on a k-mesh and with its symmetry kept. That hardly changed the gap. DD-RSH-CAM's share of exact exchange falls from 100% at short range to 13% at long range, which is the inverse of the crystal's electronic permittivity, and is half way between at 0.4 Å.", "At each structure's end our DFT code searched for a lower electronic state, with the net spin free. The atoms were held in that search, so it can miss a state that is lower only once they have moved. For the states that count it found none more than 0.03 eV lower.", "With r²SCAN, VASP also relaxed the states that are stable or nearly so in a larger supercell, of 96 atoms whose images lie 13.7 Å apart, and corrected them likewise. That changed their energies by +0.02 eV at +3, −0.03 eV at +2, −0.04 eV at +1, +0.13 eV at 0 and +0.13 eV at −1. DD-RSH-CAM wasn't run in that cell, and its energies at those charges are given the same changes. A still larger cell might move a level by up to as much again, either way. Any other charge takes the change of the nearest one that was repeated.", "As the Fermi level rises through the gap, the defect's charge goes from +3 to +1, then 0, then −1. (+3/+1) lies 0.55 eV above the valence-band top and 2.00 eV below the conduction-band bottom.", "That puts (+3/+2) 1.99 eV, (+2/+1) 1.89 eV, (+1/0) 0.70 eV and (0/−1) 0.38 eV below HSE06's conduction-band bottom.", "At a charge of +3, it has 4 P at 2.08 to 2.12 Å. At a charge of +1, it has 2 P at 1.89 Å and 1 Al at 2.01 Å, and one Al atom has moved 1.0 Å away from it. At a charge of 0, with one unpaired electron and 35% of the atoms' spin on one B, it has 2 P at 1.90 Å and 1 Al at 1.98 Å, and one Al atom has moved 0.9 Å away from it. At a charge of −1, it has 2 P at 1.95 Å and 1 Al at 2.01 Å, and one In atom has moved 1.2 Å towards it.", "At a charge of −3 it can rearrange, but the best such structure that was found misses being stable by 0.42 eV where it comes nearest: it has 2 P at 1.95 Å and 1 Al at 2.07 Å, and one In atom has moved 1.3 Å towards it.", "The defect's own relaxation in DD-RSH-CAM gained 0.01 eV at +3, 0.00 eV at +2, 0.00 eV at +1, 0.01 eV at 0, 0.02 eV at −1, 0.02 eV at −2 and 0.02 eV at −3.", "Of that relaxation, 0.06 eV is the correction for the cell's size, mostly for the ions' polarisation beyond it. The motion and its forces are only those within the cell. By the forces that set off that motion, the phonons' mean energy is 55 meV, and so the Huang–Rhys factor is 2.7. That makes the band 0.21 eV wide at half its height in the cold, and 0.24 eV at 300 K. The two states' parabolas cross 4.8 eV up, which is the classical barrier to capture without light. Any error in DD-RSH-CAM's gap passes into these energies. Stiff modes rule the phonons' mean energy, so the Huang–Rhys factor is a lower bound. This hybrid's light, as it's calculated here, wasn't checked against measurement.", "The charge 0 is stable by only 0.09 eV, which is within this method's error, so it may not be stable at all."]}, "run_times": ["HSE06 single point, with a search for lower states, in our DFT code, 2 runs (48 to 49 atoms): 54 to 80 s each on 8 vCPUs (AMD EPYC, Intel Xeon).", "HSE06 relaxation, with a search for lower states, in our DFT code, 9 runs (48 to 49 atoms): 34 to 140 s each on 8 vCPUs (AMD EPYC, Intel Xeon).", "HSE06 band edges of the host in our DFT code, 2 runs (8 atoms): 5 to 9 s each on 16 vCPUs (AMD EPYC).", "HSE06 relaxation of the host's own cell in our DFT code (8 atoms): 13 s on 8 vCPUs (AMD EPYC).", "DD-RSH-CAM single point, with a search for lower states, in our DFT code, 2 runs (48 to 49 atoms): 64 to 67 s each on 8 vCPUs (AMD EPYC, Intel Xeon).", "DD-RSH-CAM relaxation, with a search for lower states, in our DFT code, 9 runs (48 to 49 atoms): 33 to 255 s each on 8 vCPUs (AMD EPYC, Intel Xeon).", "DD-RSH-CAM band edges of the host in our DFT code, 2 runs (8 atoms): 6 to 10 s each on 16 vCPUs (AMD EPYC).", "DD-RSH-CAM relaxation of the host's own cell in our DFT code (8 atoms): 36 s on 8 vCPUs (Intel Xeon).", "HSE06 single point of a reference in our DFT code (12 atoms): 18 s on 8 vCPUs (AMD EPYC).", "r²SCAN single point, with a search for lower states, in our DFT code, 6 runs (48 to 49 atoms): 22 to 135 s each on 8 vCPUs (AMD EPYC, Intel Xeon).", "r²SCAN single point of a reference in our DFT code (12 atoms): 5 s on 8 vCPUs (AMD EPYC).", "G₀W₀ of the host in our DFT code (8 atoms): 8 s on 16 vCPUs (Intel Xeon).", "G₀W₀ of a doped supercell in our DFT code, 3 runs (49 atoms): 29 to 35 s each on 16 vCPUs (Intel Xeon)."]}